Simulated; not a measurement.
{"material": "amorphous SiO₂/largely crystalline HfO₂ with an oxide layer of Nd, at 3.6×10¹⁴ cations/cm²", "family": "thinner and thicker dipole layers between amorphous silica and largely crystalline hafnia", "design": {"dopant": "Nd", "codopant": null, "share": 50, "cations": 4}, "added_cations_1e14_per_cm2": {"Nd": 3.63}, "method": "Learned potentials made this structure. NEP89 quenched the two films, and PET-MAD relaxed them, and then, with every mass set to 25 u, melted the middle of the stack at 5000 K, held it at 3200 K for 4.5 ps, cooled it to 1400 K in 9 ps and then to 100 K, and relaxed it. r²SCAN in our DFT code at 500 eV (PAW, Γ point, dipole correction) then relaxed it for up to 12 steps, towards 0.12 eV/Å. Atoms tagged 0 stayed where the potentials put them, and those tagged 2 moved as one body. The undoped stacks' and crystalline oxides' values were calculated beforehand in our DFT code, with the same PAW files. A threshold shift is the vacuum step of a blank, which is the same stack with a layer of HfO₂, less this stack's. The learned potential is poor for open 4f shells, so it melted La in place of Nd, and only the DFT relaxation tells the two apart. There Nd is trivalent, with its 4f electrons held in the core, so their levels are left out of the gap. The blank's layer has as many cations as this one. What HSE06 adds to the blank is taken from a blank with eight. No cell was tested for whether bonds still join the silica to the hafnia.", "check_against_measurements": "At this dose the method failed its check. With La, Al and Y, mean shifts from the blank were 0.165 V off, where predicting no shift gives 0.166, though the three came out in the measured order. From the stack with no layer, which wasn't the check's zero, they were 0.05 V off. The measured values were interpolated or scaled from other doses, and the other elements and quantities are unchecked at this one. No measured shift was compared for Nd.", "limits": "There is no silicon channel, gate metal or fixed charge, and the layer was put at the interface by hand. The potentials have no explicit long-range electrostatics. PET-MAD's energies favour large dipoles more than r²SCAN's do, so it probably exaggerates differences between layers. The slab's free faces can set its gap. The melt's height is fixed by an assumed volume for each oxide, which the added thickness mostly repeats.", "note": "This is one small glass. Its step scatters from glass to glass by 0.6 to 1.2 V, depending on the layer, so only the mean of many is a prediction. A state's shares are as our DFT code divides it among the atoms, and another division would give other shares.", "caution": "Some of these results are doubtful; see the notes after them.", "zero_of_the_shifts": "The blank only adds HfO₂ to HfO₂, which should shift nothing, yet its vacuum step lies 0.21 ± 0.05 V from that of the stack with no layer, for an unknown cause. So the zero of these shifts is unsure by about that much, and those from the blank were mostly more negative than the measured ones.", "threshold_shift_of_all_cells_V": {"mean": -0.3, "standard_error": 0.073, "cells": 127, "mean_from_the_stack_with_no_layer": -0.086}, "r2SCAN": {"vacuum_step_hafnia_less_silica_eV": -1.351, "slab_gap_eV": 4.318, "highest_filled_state_shares": {"Si": 0.0, "O": 0.95, "Hf": 0.04, "Nd": 0.01}, "lowest_empty_state_shares": {"Si": 0.0, "O": 0.41, "Hf": 0.44, "Nd": 0.14}, "threshold_shift_V": -0.588, "largest_force_left_eV_per_angstrom": 0.117, "dopants": {"Nd": {"effective_coordination_number": 4.76, "oxygen_bond_angstrom": 2.382, "share_of_its_oxygens_on_Si": 0.29, "share_of_its_oxygens_on_Hf": 0.76}}, "Si_O_Si_bridges": 45, "oxygens_on_one_Si": 6, "O_O_bonds": 0}, "structure_from_the_learned_potentials": {"cell_angstrom": [10.5, 10.5, 28.0], "elements": "Si O O Si O O O O O O O O O O Si O O O O Si O Si O Si O O O Si O O Si O Si Si O O O O O Si O O Si Si Si Si Si O O O O O O Si Si O O O Si Si Si Si O O O O O O Si Si O O O O O Hf O O Hf Hf O O O Hf Hf O Hf O Hf O O Hf O O O O O O O O O O Hf Hf O Hf O Hf Hf Hf O O Hf O O O O O O O O Hf O O O O O O Hf O O Hf O Hf Hf O Hf O Hf Hf Hf O O O O Nd O O Nd O O Nd Nd O", "tags": "0110000011001011011111110101001001100110111010111110011011000011000001101222211212122212221112222212212111211111211122111211212112221111222121221111111111", "positions_angstrom": [[5.218, 5.362, 8.053], [1.385, 6.433, 11.683], [7.961, 3.855, 9.347], [4.324, 3.213, 6.164], [1.137, 1.319, 5.98], [6.629, 0.207, 6.182], [0.399, 10.289, 8.134], [4.559, 6.758, 7.494], [2.17, 4.396, 10.053], [0.408, 3.818, 14.755], [2.836, 3.386, 5.522], [2.194, 7.564, 6.71], [0.825, 8.112, 9.955], [7.838, 1.337, 8.3], [1.437, 3.072, 9.403], [9.705, 5.902, 10.116], [4.456, 1.588, 6.293], [9.113, 9.358, 9.905], [6.27, 6.76, 11.709], [9.083, 1.552, 12.423], [5.413, 5.405, 9.623], [4.472, 9.759, 9.472], [3.713, 0.093, 10.595], [5.423, 2.593, 11.631], [0.028, 6.51, 5.562], [9.553, 10.482, 12.363], [10.154, 7.907, 7.715], [0.082, 7.008, 10.912], [5.563, 3.87, 5.288], [4.366, 4.037, 7.587], [0.211, 3.887, 13.121], [4.326, 9.26, 6.341], [7.028, 4.199, 5.99], [9.36, 4.651, 9.112], [9.696, 7.859, 11.968], [3.38, 8.829, 8.706], [7.637, 2.713, 6.198], [5.562, 8.793, 10.167], [3.808, 2.576, 11.45], [1.472, 2.885, 6.259], [3.812, 5.784, 11.609], [7.381, 9.12, 11.976], [5.968, 8.379, 11.688], [0.607, 7.782, 6.392], [2.361, 5.146, 11.448], [0.201, 0.11, 6.513], [8.916, 9.233, 11.541], [5.86, 4.158, 11.927], [0.015, 2.417, 12.495], [8.382, 1.986, 13.793], [5.792, 1.766, 12.934], [1.792, 2.91, 7.85], [9.182, 0.542, 6.201], [5.383, 5.522, 11.219], [7.614, 2.27, 9.644], [9.522, 5.233, 7.611], [6.084, 2.191, 10.187], [1.718, 1.76, 10.285], [10.381, 8.952, 8.947], [7.81, 1.194, 6.698], [5.103, 0.162, 6.734], [3.623, 8.076, 7.281], [10.379, 3.447, 9.46], [8.465, 1.81, 10.949], [5.194, 0.178, 8.342], [0.514, 9.245, 5.677], [6.644, 5.122, 7.285], [0.252, 3.848, 5.786], [9.777, 5.136, 6.024], [2.862, 1.241, 11.347], [1.805, 4.266, 12.746], [8.309, 4.967, 5.302], [0.172, 4.366, 19.04], [5.535, 8.382, 20.887], [5.537, 5.663, 20.703], [2.039, 6.918, 22.285], [2.038, 5.664, 20.703], [3.973, 5.626, 14.25], [8.945, 3.345, 18.325], [5.533, 1.662, 22.276], [7.442, 9.49, 19.064], [3.784, 0.369, 22.641], [4.338, 7.895, 15.483], [7.284, 9.5, 21.173], [0.286, 4.255, 21.19], [2.033, 3.137, 20.894], [4.272, 8.44, 17.416], [7.282, 2.81, 22.71], [9.032, 1.662, 22.279], [9.035, 3.141, 20.898], [3.194, 2.934, 15.142], [2.339, 4.774, 14.992], [3.857, 9.588, 19.106], [7.284, 8.064, 22.707], [2.029, 0.414, 20.69], [9.039, 5.668, 20.709], [9.032, 0.415, 20.69], [2.037, 8.384, 20.886], [7.059, 5.31, 14.614], [0.283, 2.809, 22.712], [5.534, 0.411, 20.689], [1.494, 6.687, 15.117], [3.785, 4.252, 21.183], [2.205, 0.168, 18.532], [9.302, 6.876, 15.955], [5.366, 5.43, 18.555], [3.787, 8.066, 22.705], [9.008, 5.225, 15.005], [3.58, 2.88, 17.239], [1.826, 5.666, 18.595], [6.106, 6.981, 17.387], [5.0, 4.679, 16.662], [5.536, 6.916, 22.286], [1.124, 9.419, 14.775], [3.666, 6.733, 18.429], [0.535, 7.031, 18.049], [7.282, 0.368, 22.646], [3.789, 5.621, 22.658], [9.42, 9.225, 17.087], [9.582, 4.992, 12.994], [3.766, 4.236, 19.022], [3.786, 9.501, 21.169], [7.236, 4.577, 18.992], [8.606, 3.99, 16.499], [7.286, 5.621, 22.663], [2.132, 1.401, 16.954], [9.036, 8.387, 20.895], [0.375, 9.891, 19.128], [9.092, 0.174, 18.5], [5.536, 3.136, 20.891], [0.293, 5.622, 22.666], [2.032, 1.662, 22.277], [2.288, 9.065, 17.17], [5.696, 0.773, 18.494], [0.565, 8.166, 16.254], [10.048, 1.785, 17.855], [0.287, 9.502, 21.171], [0.281, 0.368, 22.646], [9.038, 6.919, 22.291], [5.447, 6.184, 15.426], [7.285, 4.255, 21.188], [2.188, 4.557, 16.967], [3.783, 2.81, 22.707], [0.29, 8.065, 22.705], [3.805, 1.567, 18.801], [8.518, 7.37, 18.269], [5.414, 2.094, 16.884], [7.577, 1.695, 18.558], [1.359, 1.225, 14.747], [2.369, 0.657, 12.752], [5.559, 9.907, 17.134], [2.844, 8.189, 13.621], [6.412, 2.719, 14.833], [4.823, 8.672, 12.742]]}, "structure_after_r2SCAN": {"cell_angstrom": [10.5, 10.5, 28.0], "elements": "Si O O Si O O O O O O O O O O Si O O O O Si O Si O Si O O O Si O O Si O Si Si O O O O O Si O O Si Si Si Si Si O O O O O O Si Si O O O Si Si Si Si O O O O O O Si Si O O O O O Hf O O Hf Hf O O O Hf Hf O Hf O Hf O O Hf O O O O O O O O O O Hf Hf O Hf O Hf Hf Hf O O Hf O O O O O O O O Hf O O O O O O Hf O O Hf O Hf Hf O Hf O Hf Hf Hf O O O O Nd O O Nd O O Nd Nd O", "tags": "0110000011001011011111110101001001100110111010111110011011000011000001101222211212122212221112222212212111211111211122111211212112221111222121221111111111", "positions_angstrom": [[5.218, 5.362, 8.053], [1.444, 6.358, 11.671], [8.025, 3.842, 9.359], [4.324, 3.213, 6.164], [1.137, 1.319, 5.98], [6.629, 0.207, 6.182], [0.399, 10.289, 8.134], [4.559, 6.758, 7.494], [2.307, 4.408, 9.996], [0.796, 3.208, 14.621], [2.836, 3.386, 5.522], [2.194, 7.564, 6.71], [0.847, 8.11, 9.947], [7.838, 1.337, 8.3], [1.514, 3.088, 9.4], [9.752, 5.899, 10.116], [4.456, 1.588, 6.293], [9.11, 9.316, 9.903], [6.329, 6.768, 11.71], [9.244, 1.494, 12.313], [5.394, 5.43, 9.622], [4.498, 9.739, 9.47], [3.788, 0.071, 10.621], [5.538, 2.588, 11.622], [0.028, 6.51, 5.562], [9.641, 10.407, 12.338], [10.154, 7.907, 7.715], [0.147, 6.988, 10.913], [5.563, 3.87, 5.288], [4.366, 4.037, 7.587], [0.529, 3.589, 13.032], [4.326, 9.26, 6.341], [7.028, 4.199, 5.99], [9.415, 4.648, 9.12], [9.727, 7.799, 11.964], [3.38, 8.829, 8.706], [7.637, 2.713, 6.198], [5.603, 8.77, 10.144], [3.926, 2.56, 11.477], [1.472, 2.885, 6.259], [3.887, 5.817, 11.683], [7.42, 9.116, 11.99], [6.004, 8.39, 11.678], [0.607, 7.782, 6.392], [2.463, 5.117, 11.412], [0.201, 0.11, 6.513], [8.953, 9.174, 11.539], [5.968, 4.159, 11.868], [0.158, 2.317, 12.161], [8.685, 1.962, 13.747], [5.997, 1.719, 12.86], [1.792, 2.91, 7.85], [9.182, 0.542, 6.201], [5.459, 5.522, 11.216], [7.651, 2.26, 9.634], [9.522, 5.233, 7.611], [6.122, 2.203, 10.146], [1.869, 1.768, 10.219], [10.381, 8.952, 8.947], [7.81, 1.194, 6.698], [5.103, 0.162, 6.734], [3.623, 8.076, 7.281], [10.462, 3.479, 9.493], [8.492, 1.714, 10.904], [5.194, 0.178, 8.342], [0.514, 9.245, 5.677], [6.644, 5.122, 7.285], [0.252, 3.848, 5.786], [9.777, 5.136, 6.024], [2.956, 1.251, 11.332], [2.06, 4.124, 12.669], [8.309, 4.967, 5.302], [0.641, 3.626, 18.978], [6.004, 7.649, 20.83], [6.005, 4.93, 20.646], [2.507, 6.185, 22.227], [2.506, 4.931, 20.646], [4.369, 5.028, 14.246], [9.385, 2.614, 18.278], [6.002, 0.929, 22.219], [7.94, 8.704, 19.021], [4.252, -0.364, 22.584], [4.816, 7.301, 15.445], [7.753, 8.767, 21.116], [0.754, 3.522, 21.133], [2.501, 2.404, 20.837], [4.743, 7.755, 17.409], [7.751, 2.077, 22.653], [9.501, 0.93, 22.221], [9.504, 2.408, 20.84], [3.566, 2.3, 15.114], [2.737, 4.132, 14.938], [4.321, 8.9, 19.063], [7.753, 7.331, 22.649], [2.497, -0.319, 20.632], [9.508, 4.936, 20.652], [9.501, -0.318, 20.632], [2.506, 7.652, 20.829], [7.411, 4.656, 14.605], [0.752, 2.076, 22.655], [6.002, -0.321, 20.631], [1.912, 6.041, 15.169], [4.254, 3.519, 21.126], [2.649, -0.541, 18.48], [9.705, 6.136, 16.049], [5.828, 4.709, 18.503], [4.256, 7.333, 22.648], [9.345, 4.549, 15.033], [3.978, 2.192, 17.208], [2.262, 4.988, 18.552], [6.56, 6.288, 17.373], [5.463, 3.982, 16.587], [6.005, 6.183, 22.228], [1.582, 8.821, 14.788], [4.123, 6.02, 18.376], [0.976, 6.369, 18.064], [7.751, -0.365, 22.588], [4.257, 4.888, 22.6], [9.84, 8.527, 17.033], [9.96, 4.757, 13.098], [4.232, 3.525, 18.964], [4.255, 8.768, 21.112], [7.698, 3.874, 18.94], [8.968, 3.243, 16.48], [7.755, 4.888, 22.606], [2.553, 0.711, 16.92], [9.505, 7.654, 20.838], [0.819, 9.206, 19.066], [9.523, -0.541, 18.44], [6.004, 2.404, 20.834], [0.762, 4.889, 22.609], [2.501, 0.929, 22.22], [2.748, 8.352, 17.153], [6.112, 0.108, 18.455], [0.997, 7.52, 16.26], [10.425, 1.053, 17.662], [0.756, 8.77, 21.114], [0.749, -0.365, 22.589], [9.507, 6.186, 22.234], [5.857, 5.558, 15.42], [7.754, 3.522, 21.131], [2.628, 3.903, 16.919], [4.252, 2.077, 22.649], [0.759, 7.332, 22.648], [4.217, 0.878, 18.771], [8.979, 6.67, 18.252], [5.816, 1.421, 16.865], [8.011, 0.981, 18.58], [1.64, 0.683, 14.802], [2.379, 0.748, 12.723], [6.031, 9.222, 17.124], [3.252, 7.534, 13.739], [6.689, 2.274, 14.864], [4.852, 8.682, 12.72]]}, "notes_on_the_results": {"known_limit": "Where our DFT code holds a lanthanide's 4f shell in the core, it uses pslibrary's PAW files with an added f projector. That projector was set by agreement with VASP, so a repeat in VASP isn't wholly independent. "}, "run_times": ["melt and quench of 2 cells with the learned potential PET-MAD, 64 runs (154 atoms): 2,499 to 5,071 s each on 4 vCPUs (AMD EPYC, Intel Xeon).", "r²SCAN relaxation in our DFT code, 127 runs (154 atoms): 107 to 627 s each on 16 vCPUs (AMD EPYC, Intel Xeon).", "HSE06 single point in our DFT code, 4 runs (154 atoms): 523 to 857 s each on 16 vCPUs (AMD EPYC, Intel Xeon)."]}